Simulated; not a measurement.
{"formula": "SrLaZnRuO6", "space_group": "Pc", "property": "electric field gradients and quadrupole couplings", "method": {"name": "r²SCAN", "program": "dft", "known_error": "In our tests on 74 crystals, none a known magnet or with a U, 83 quadrupole couplings lay typically 10% from the measured ones, but small ones can be far off, and in four salts with nearly degenerate d orbitals Fe's Mössbauer splittings were mostly 1.6 to 3 times too large."}, "notes": ["The gradients are for atoms at rest. Vzz is the tensor's principal value of largest size. A coupling is the size of eQVzz/h, for the isotope's tabulated quadrupole moment Q (Stone, IAEA, INDC(NDS)-0833, 2021). A site's number counts its element's sites in the structure's order.", "The gradients are those of the magnetic state, whose order, uneven filling of the orbitals or slight distortion can give a site a gradient or an asymmetry that the structure's symmetry forbids. Where it makes a site's atoms differ, the largest is given. An NQR line leaves out the hyperfine field of that order, which would split it.", "The remaining notes are on the crystal's structure and ground state.", "r²SCAN can choose the wrong magnetic order, or give one to a crystal that really has none."], "caution": "Some of these results are doubtful; see the notes after them.", "structure": {"cell": {"a": 5.588, "b": 5.617, "c": 9.661, "beta": 125.26}, "sites": [["Sr", "2a", 0, 0.2193, 0], ["La", "2a", 0.4882, 0.2883, 0.5012], ["Zn", "2a", 0.7449, 0.2446, 0.2506], ["Ru", "2a", 0.2448, 0.2488, 0.75], ["O", "2a", 0.0073, 0.4623, 0.7838], ["O", "2a", 0.0833, 0.0323, 0.2892], ["O", "2a", 0.42, 0.4791, 0.2128], ["O", "2a", 0.4849, 0.0457, 0.7101], ["O", "2a", 0.5497, 0.2673, 0.9919], ["O", "2a", 0.9237, 0.2389, 0.5072]], "relaxed_in": "r²SCAN", "starting_structure": "a calculated one from the Materials Project"}, "values": {"sites": {"Sr": {"Vzz_1e21_V_per_m2": -4.24, "asymmetry": 0.62, "isotope": "87Sr", "quadrupole_coupling_size_MHz": 31.3, "highest_NQR_line_MHz": 5.05}, "La": {"Vzz_1e21_V_per_m2": -9.94, "asymmetry": 0.52, "Vzz_axis": "at 46° to its shortest bond (to O)", "isotope": "139La", "quadrupole_coupling_size_MHz": 49.5, "highest_NQR_line_MHz": 10.3}, "Zn": {"Vzz_1e21_V_per_m2": -0.37, "asymmetry": 0.81, "isotope": "67Zn", "quadrupole_coupling_size_MHz": 1.08, "highest_NQR_line_MHz": 0.295}, "Ru": {"Vzz_1e21_V_per_m2": -0.49, "asymmetry": 0.4, "isotope": "101Ru", "quadrupole_coupling_size_MHz": 5.41, "highest_NQR_line_MHz": 1.57}, "O1": {"Vzz_1e21_V_per_m2": 7.33, "asymmetry": 0.37, "isotope": "17O", "quadrupole_coupling_size_MHz": 4.54, "highest_NQR_line_MHz": 1.33}, "O2": {"Vzz_1e21_V_per_m2": 7.29, "asymmetry": 0.16, "isotope": "17O", "quadrupole_coupling_size_MHz": 4.51, "highest_NQR_line_MHz": 1.35}, "O3": {"Vzz_1e21_V_per_m2": 7.48, "asymmetry": 0.38, "isotope": "17O", "quadrupole_coupling_size_MHz": 4.63, "highest_NQR_line_MHz": 1.35}, "O4": {"Vzz_1e21_V_per_m2": 7.28, "asymmetry": 0.13, "isotope": "17O", "quadrupole_coupling_size_MHz": 4.51, "highest_NQR_line_MHz": 1.35}, "O5": {"Vzz_1e21_V_per_m2": 7.61, "asymmetry": 0.31, "isotope": "17O", "quadrupole_coupling_size_MHz": 4.71, "highest_NQR_line_MHz": 1.39}, "O6": {"Vzz_1e21_V_per_m2": 7.25, "asymmetry": 0.18, "isotope": "17O", "quadrupole_coupling_size_MHz": 4.49, "highest_NQR_line_MHz": 1.34}}}, "ground_state": {"method": "r²SCAN", "program": "dft", "energy_above_hull_meV_per_atom": 0, "magnetic_order": "antiferromagnetic"}, "notes_on_the_results": {"notes": ["Where the asymmetry is near 1, Vzz's sign and axis say little.", "The remaining notes are on the crystal's structure and ground state.", "Without a U, the gap in r²SCAN of a compound with moments on an open d shell can be several times too narrow.", "The ground state leaves out spin–orbit coupling, which is strong on Ru, and can change or remove the moments, and with them the order and any gap."]}, "run_times": {"this_property": ["r²SCAN single point with electric field gradients (40 atoms, 96 k-points, spin-polarised): 59 s on 16 vCPUs (AMD EPYC)."]}}